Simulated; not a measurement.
{"formula": "CuMn2(PO4)2", "space_group": "P-1", "property": "refractive index and optical absorption", "method": {"name": "r²SCAN+U by independent particles, moved to HSE06's gap, without excitons, local fields, phonons or spin–orbit coupling", "program": "dft", "known_error": "We have no test on magnets, and in our tests on 54 other crystals with direct gaps over 1.2 eV, it missed the refractive index measured below the gap by 3% on average."}, "notes": ["The onsets share the error of HSE06's gap. In our tests on 44 magnetic insulators of 3d metals, HSE06 missed the measured gap, mostly an edge of absorption, by 0.7 eV on average, and was usually too wide.", "Coordinates of k are in the reciprocal axes of the conventional cell.", "The remaining notes are on the crystal's structure and ground state.", "r²SCAN+U can choose the wrong magnetic order, or give one to a crystal that really has none."], "caution": "Some of these results are doubtful; see the notes after them.", "structure": {"cell": {"a": 4.818, "b": 5.439, "c": 6.585, "alpha": 72.63, "beta": 86.68, "gamma": 69.2}, "sites": [["Cu", "1a", 0, 0, 0], ["Mn", "2i", 0.2891, 0.2633, 0.3064], ["P", "2i", 0.3663, 0.3369, 0.7805], ["O", "2i", 0.1721, 0.6328, 0.6696], ["O", "2i", 0.235, 0.2222, -0.0057], ["O", "2i", 0.3217, 0.6637, 0.1668], ["O", "2i", 0.3936, 0.1478, 0.6409]], "relaxed_in": "r²SCAN+U (U = 1.7 eV on Mn)", "starting_structure": "a calculated one from the Open Quantum Materials Database"}, "values": {"refractive_index_at_long_wavelengths": 1.78, "electronic_permittivity": 3.18, "refractive_index_at_589_nm": 1.86, "refractive_index_at_589_nm_by_polarisation": {"at 22° from c": 1.71, "at 16° from b": 1.85, "at 39° from a": 2.0}, "birefringence_at_long_wavelengths": 0.193, "birefringence_at_589_nm": 0.293, "abbe_number": 7.9, "onset_of_direct_absorption_at_1_per_μm_eV": 2.79, "onset_above_band_gap_eV": 0.05, "onset_of_direct_absorption_at_10_per_μm_eV": 2.91, "direct_absorption_at_589_nm_per_μm": 0, "efficiency_of_an_ideal_solar_cell_0.5_μm_thick_by_direct_absorption_percent": 6.9}, "ground_state": {"method": "r²SCAN+U", "program": "dft", "energy_above_hull_meV_per_atom": 0, "magnetic_order": "ferrimagnetic"}, "notes_on_the_results": {"notes": ["Every transition is moved up by 1.70 eV, which makes the least direct gap 2.79 eV, as in HSE06. The band gap in HSE06 is 2.75 eV, and without phonons nothing is absorbed between the two.", "The transition across r²SCAN+U's least direct gap, at a point near k = (0.3, 0.51, 0.52), is weak: its Kane energy 2|p|²/m is 0.10 eV, as a mean over polarisations. No transition at that point up to 3.0 eV higher has a mean Kane energy of 1 eV.", "Some polarisation reaches 1 per μm at 2.79 eV, and at 2.94 eV all of them do, a spread of 0.15 eV. The first polarisation lies at 28° from a and the last at 31° from c, 86° apart.", "Up to 10 eV, the mean ε₂, smoothed, has peaks of 1.6 at 3.0 eV, 1.5 at 3.6 eV and 0.62 at 4.3 eV.", "Sunlight (AM1.5G) offers 3.5 mA/cm² above the band gap of 2.75 eV, of which a film 500 nm thick on a mirror, with no reflection at its front, absorbs 3.1. With only the radiative loss of a perfect absorber with that gap, a film's efficiency would be 6.9%. That is as uncertain as the absorption near the edge.", "The shift exceeds the gap that it corrects, so the strength of the absorption near the edge is uncertain. Where that absorption is strong, the index is uncertain too, even at long wavelengths. In a magnet one shift for all transitions is crude, and those within an ion's own shell, which colour many such crystals, are missing.", "The remaining notes are on the crystal's structure and ground state.", "The crystal has moments on Cu, which has no U, and in our tests on such compounds the gap in r²SCAN+U was typically a third of HSE06's."]}, "run_times": {"this_property": ["HSE06 single point with band energies (13 atoms, 60 k-points, bands at 9 k-points, spin-polarised): 47 s on 16 vCPUs (AMD EPYC).", "r²SCAN+U single point with independent-particle optics, 2 runs (13 atoms, 320 k-points, spin-polarised): 40 s (1 k-point for the optics, 27 empty bands) and 9.5 min (46 empty bands) on 16 vCPUs (AMD EPYC).", "Together these used 2.9 vCPU-hours."]}}